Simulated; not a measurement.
{"formula": "Ti3Nb3Sb2", "space_group": "R32", "property": "magnetic ground state among collinear orders", "method": {"name": "r²SCAN", "program": "dft", "known_error": "On metals with no moment on V to Ni or in an f shell in our tests, it told rightly whether a magnet has a net moment or is an antiferromagnet in 4 of 7, gave moments to 7 of 18 that have no magnetic order, and made weak magnets' moments several times too large. Its competing phases and elements may have used any of our builds. Put on one zero, their energies agreed within 0.13 meV per atom in nine of ten, but about one magnetic run in fifty ended in another state."}, "notes": ["The values leave out spin–orbit coupling."], "structure": {"cell": {"a": 7.434, "c": 9.021}, "sites": [["Ti", "9d", 0.7401, 0, 0], ["Nb", "9e", 0.2463, 0, 0.5], ["Sb", "6c", 0, 0, 0.2431]], "relaxed_in": "r²SCAN", "starting_structure": "a calculated one from the Open Quantum Materials Database"}, "values": {"magnetic_order": "none", "kind_of_order_is_decided_in_this_method": true, "net_moment_μB_per_formula_unit": 0.0}, "ground_state": {"method": "r²SCAN", "program": "dft", "energy_above_hull_meV_per_atom": 5}, "notes_on_the_results": {"notes": ["No lower state came from starting with parallel or opposed spins. The first, coarse run had moments, which died in the relaxation."]}}